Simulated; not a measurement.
{"film": "amorphous In–Ga–Zn oxide (In:Ga:Zn = 1:3:6)", "defect": "a doubly ionised oxygen vacancy", "series": "Oxygen vacancies in whole cells of amorphous In–Ga–Zn oxides, from film to film", "method": "Plane-wave PAW DFT in our DFT code, at the one k-point (¼, ¼, ¼) and at the film's own fixed lattice. r²SCAN found the structures, with the middle of a smooth cutoff at 330 eV in the searches and then at 540 eV. HSE06, DD-PBE0 and HISS are single points at those structures, at 510 eV. DD-PBE0 has 1/ε∞ = 0.288 of exact exchange, by the film's calculated ε∞, and HISS is a double range-separated hybrid. An even number of electrons was relaxed without spin, and then tested for a lower magnetic state in r²SCAN, but not in the hybrids. \"HSE06, relaxed\" has each structure converged again in HSE06. The search alone was at the k-point (½, ½, ½). A site is named by the metals about its O in the perfect film. A vacancy's site is the O's place that is left over when all O are matched to those by the least movement. The vacancy was relaxed at every O, and again with each near O halfway into it. Further starts came from a learned potential, which relaxed nine hard shakes at every O, and annealed the 16 lowest sites for 16 ps at up to 900 K. The neutral vacancy was relaxed at every O and about the lowest ionised forms, with metals drawn together, but had no anneal of its own, which may raise the level. A neutral form counts only if it keeps its electrons, though one that gives them to the conduction band may lie lower. A minimum or a hop wasn't kept if its atoms that move over 0.5 Å (16 or more, for a neutral form) form a chain across the cell, and so join their own images. A glass can relax for good when it's disturbed. So at low or limiting minima the defect was undone and the film relaxed, and any gain of over 0.05 eV was added back there, and at each minimum that is nearer to that film than to the first. That test can miss a gain, so a low site may still owe some of its depth to one. It can also find a gain that a form hadn't taken, which puts that form too high. A vacancy's O was put back in its own place and in other holes, 24 of them for the lowest sites. A minimum's chain across the cell was counted from the first film. But once the search had ended, up to two refused minima of charge +2 were tested further, if they lay over 0.05 eV under the lowest and had no chain as counted from a film that had relaxed for good. Each was kept if it stayed that low after more tests for a gain, and also after allowing for its change against plain vacancies in a cell four times as large. A gain that those tests found was also added back at any kept minimum that is nearer to its film than to every earlier one. The table's energies are r²SCAN single points at 540 eV on the search's structures. An O's lowest minimum may also be one that the search for hops came upon, and the low sites were searched hardest. The cell's lowest were relaxed again at 540 eV. A linear fit of ours, of the hybrids' energies to interatomic distances, then picked any further minima of charge +2 that a hybrid might put under the lowest, and up to three of those were converged too. One was passed over if it lay in another relaxed film, or if its own or a neighbour's undoing showed a gain in r²SCAN, or by that fit one of over half its depth in a hybrid. No value is the fit's. A formation energy has the Fermi level at the same method's conduction edge, with the atoms at rest, counts O from ½O₂ and H from ½H₂, and has Kumagai and Oba's correction for a charge's images, as the mean over the cell's converged structures at that charge. The level is the Fermi level at which the lowest forms that were found at the two charges tie, wherever they lie in the cell. It's counted from that edge, so one in the gap is negative. Lengths, charges and harmonic wavenumbers are r²SCAN's. In, Ga and Zn count as bonded to O within 2.65, 2.35 and 2.5 Å, and to H within 2.45, 2.2 and 2.25. A bond to O is broken or made if it passes that by 0.15 Å on both sides.", "film's_making": "The film is modelled by 8 cubic, periodic and stoichiometric cells of 154 atoms, with no surface and no hydrogen of their own. A learned potential cooled each from a melt, at 10 K/ps from 1,900 to 700 K, at no pressure. r²SCAN relaxed the cells to zero pressure, though a cube keeps a shear stress of about 1 GPa, and aged them: it put a vacancy (neutral, and +2) or a proton at each O, or a hydride beside each metal atom, relaxed, undid that and relaxed again, and kept any form that was over 0.04 eV lower with no O–O or metal–metal bond. A wider search can still find lower ones. A sputtered or ALD film isn't made so, and its structure may differ.", "known_errors": "In six cells of different compositions, r²SCAN's search for the ionised vacancy went on with more starts at every O, about 65% more hops and a longer anneal at 1,000 K, which lowered the lowest site in two, by 0.05 and 0.15 eV (2 and 10% of the long-range barrier). None of those cells was of lowered density. A minimum that is nearer to several relaxed films than to the first takes the greatest of their gains, which may be too much. At the search's own sites every method takes r²SCAN's gain, which the lowest has in about a third of the cells. Some of a site's depth in a hybrid may be a gain of the film's that r²SCAN lacks. The remaining tests were of defects at single sites in such films. Forms in five compositions were relaxed again in cells eight times as large, in r²SCAN at the lower cutoff and with no new search. Some bare vacancies then gave their electrons to the band, and fell by 0.4 to 1.5 eV (30% of r²SCAN's gap or more), so the small cell can hold forms that a film wouldn't. They were all three neutral ones whose filled level lay within 0.3 eV of the conduction edge, three of 13 from there to 0.7, and seven of nine at +1 within 0.6, but none of 13 deeper forms. With electrons kept at the defect, 39 levels moved by 0.05 eV (root mean square; 4% of that gap), and 81 formation energies by 0.06, but 20 others, in which more than five atoms move over 0.5 Å, by 0.18 (15%). At the same structures, 16 r²SCAN levels differed in VASP by 0.04 eV, and 40 formation energies by 0.07 (root mean squares; 3 and 5% of the gap). From each method's conduction edge, 29 levels lay on average 0.57 eV higher in r²SCAN than in the RPA with G₀W₀'s edge, and 0.40 higher in HSE06 (19 and 14% of G₀W₀'s gap). DD-PBE0's and HISS's differed from the RPA's by 2 and 5% of it (root mean squares), though their gaps are 17% wider.", "lab_check": "We found no measured thermodynamic level or formation energy of this defect in an amorphous film, so those and their trends with composition are unchecked. In crystalline ZnO, each method makes the vacancy deep, with no stable +1 charge, as is observed. Its filled level's depth there was 32% (1.0 eV) less than its absorption peak's energy in HSE06, which misses our bar of 0.8 eV, and 9 to 11% less in DD-PBE0 and HISS. With no bar set, 53 neutral vacancies' filled levels in amorphous InGaZnO₄ were compared with the mean optical depths of states in two sorts of transistor, which were put down to vacancies only by comparison with DFT. On average HSE06's were 17 and 31% too shallow, DD-PBE0's 36 and 13% too deep, and HISS's within 15%. HSE06's gap of amorphous InGaZnO₄ is 21% under measured ones, and DD-PBE0's and HISS's are 8 to 9% over.", "cell": {"name": "cell 2", "atoms": "In7 Ga21 Zn42 O84", "side_Å": 12.38, "film's_density_g/cm³": 5.44, "defects_per_cm³": "5e+20"}, "table_in_r²SCAN": {"columns": "the O that was taken out and its metals; after a plain relaxation, the O whose place is vacant, the furthest move of an atom in Å and the energy; and the energy of the lowest minimum that was found with the first O's place vacant. Energies are in eV, over the table's lowest.", "rows": ["70 InZn3 70 0.7 2.74 2.39", "71 InZn2 71 1.4 2.29 2.29", "72 Ga2Zn2 141 2.7 0.28 2.21", "73 InZn2 73 0.9 1.35 1.23", "74 GaZn4 74 1.1 0.70 0.70", "75 GaZn3 75 1.4 1.31 1.27", "76 GaZn3 76 0.6 0.89 0.70", "77 InZn2 77 1.0 1.25 1.25", "78 GaZn3 78 0.8 2.11 2.05", "79 GaZn3 79 0.5 1.86 1.51", "80 InGaZn2 80 1.2 1.32 1.29", "81 Ga3 81 1.0 0.88 0.55", "82 GaZn3 82 0.7 2.70 2.70", "83 InGa2 83 1.1 1.96 1.96", "84 InZn3 84 1.2 0.32 0.21", "85 InGaZn 74 1.8 0.94 0.56", "86 GaZn3 86 0.8 1.81 1.81", "87 Zn4 87 0.7 2.39 2.39", "88 In2Zn2 88 0.7 2.21 2.02", "89 Zn4 89 0.6 2.77 2.77", "90 InGaZn 147 1.7 1.01 none", "91 In2Ga 91 0.6 1.92 1.87", "92 Ga2Zn 124 1.5 2.66 2.63", "93 GaZn3 93 0.9 1.44 1.23", "94 In2GaZn 94 1.3 1.12 1.12", "95 In2Zn2 95 1.1 1.62 1.62", "96 GaZn2 138 1.6 1.42 3.14", "97 InGaZn2 97 0.7 2.04 2.04", "98 InGaZn 98 1.5 1.19 1.19", "99 InGa2 141 2.7 0.43 none", "100 GaZn2 100 1.4 1.99 1.75", "101 Zn4 101 1.1 1.53 1.32", "102 InGaZn2 102 0.7 3.41 3.41", "103 Ga2Zn2 134 2.4 1.56 1.97", "104 GaZn3 104 0.8 2.35 2.32", "105 GaZn3 105 1.1 2.39 2.39", "106 Ga2Zn 106 1.2 2.01 2.01", "107 Ga2Zn2 107 0.5 1.08 0.93", "108 Ga2Zn 108 1.4 1.52 1.15", "109 GaZn2 109 1.0 2.63 2.63", "110 InGaZn 110 1.2 1.59 1.21", "111 GaZn2 111 1.1 1.52 1.52", "112 Ga2Zn 112 1.4 1.78 0.63", "113 InGaZn2 113 1.0 2.66 2.66", "114 Ga2Zn2 84 2.2 1.06 1.28", "115 GaZn3 115 0.9 1.64 1.64", "116 InGa2Zn 141 2.6 0.27 none", "118 In2Zn2 118 0.8 2.04 2.04", "119 Ga2Zn 119 1.0 2.17 2.17", "120 InGaZn 120 0.9 1.79 1.79", "121 GaZn3 121 0.9 1.90 1.64", "122 Ga2Zn2 122 0.9 2.02 1.10", "123 GaZn3 123 1.0 1.72 1.72", "124 GaZn3 124 0.8 2.12 1.57", "125 InZn3 125 1.2 1.76 1.09", "126 InZn3 126 0.7 1.92 1.37", "127 GaZn3 127 1.0 1.98 1.84", "128 InGa2Zn 128 1.1 2.85 2.85", "129 GaZn3 129 1.2 2.65 2.65", "130 InZn3 130 1.0 1.46 0.90", "131 Ga3Zn 131 0.6 3.03 2.23", "132 InGaZn2 132 0.8 1.91 1.91", "133 GaZn3 133 0.7 1.36 1.36", "134 GaZn2 134 1.0 1.56 1.47", "135 InGaZn 84 1.7 0.32 2.57", "136 GaZn3 136 0.9 2.31 2.14", "137 InGaZn2 137 1.0 1.72 1.71", "138 Zn4 138 1.0 1.32 1.32", "139 InGaZn2 139 0.7 2.14 0.90", "140 In2Ga 140 0.6 1.92 1.52", "141 GaZn3 141 1.0 0.28 0.00", "142 GaZn2 142 0.9 1.80 1.80", "143 InGaZn2 143 1.0 1.42 1.11", "144 GaZn2 144 0.8 0.62 0.53", "145 GaZn2 145 1.5 1.39 1.39", "146 GaZn2 146 1.3 2.07 2.07", "147 Ga3Zn 147 0.7 0.57 0.55", "148 GaZn2 148 1.4 2.03 1.31", "149 InGaZn2 149 1.0 1.91 1.91", "150 GaZn2 150 1.9 2.51 2.51", "151 GaZn2 151 1.2 0.68 0.60", "152 Ga2Zn2 152 1.4 2.47 2.08", "153 Zn4 153 0.6 1.64 1.64"], "after_a_plain_relaxation": {"mean_eV": 1.7, "standard_deviation_eV": 0.69, "mean_by_metals_eV": {"InGaZn": "1.14 at 6 sites", "Ga2Zn2": "1.41 at 6 sites", "InZn2": "1.63 at 3 sites", "InZn3": "1.64 at 5 sites", "GaZn2": "1.69 at 12 sites", "GaZn3": "1.82 at 18 sites", "Zn4": "1.93 at 5 sites", "In2Zn2": "1.96 at 3 sites", "Ga2Zn": "2.03 at 5 sites", "InGaZn2": "2.06 at 9 sites"}}}, "O_whose_plain_relaxation_failed_or_spanned_the_cell": {"GaZn3": 1}, "cell's_gap_eV": {"r²SCAN": 1.45, "HSE06": 2.64, "DD-PBE0": 3.71, "HISS": 3.54, "HSE06, relaxed": 2.67}, "lowest_at_charge_+2": [{"site": "O 141 (GaZn3)", "its_metals_in_the_perfect_film_(and_how_many_O_each_has)": "Ga at 1.88 Å (4 O), Zn at 2.03 Å (4 O), Zn at 2.09 Å (4 O), Zn at 2.16 Å (5 O)", "film's_change": {"furthest_move": "O by 1.76 Å", "move_over_0.5_Å": "10 O, 10 Zn and 3 Ga", "bonds_broken": "4 Ga–O and 13 Zn–O", "bonds_made": "3 Ga–O and 10 Zn–O"}, "atoms_within_3.5_Å_xyz": "Zn 1.09 -1.77 -0.17; O 0.65 -1.12 1.64; O -0.16 1.82 1.53; O -0.72 -2.17 -0.88; Zn -2.28 -0.94 -0.30; Ga 0.85 0.56 2.33; O 2.41 -0.42 -0.85; O -2.48 1.02 -0.59; Ga -1.68 2.20 0.54; Zn 0.83 2.47 -1.77; O 0.97 0.99 -2.91; Ga 3.05 1.02 0.24; O -2.36 -1.69 1.62; O 2.66 0.71 2.02; Zn -0.51 -2.37 2.43; O -0.46 3.35 -0.62", "formation_energy_eV": {"r²SCAN": 2.14, "HSE06": 2.27, "DD-PBE0": 3.16, "HISS": 2.95, "HSE06, relaxed": 2.31}, "notes": ["Here or in a minimum beside it the film itself has relaxed for good, for which 0.37 eV, from the search, was added to every method's energy."]}, {"site": "O 141 (GaZn3)", "its_metals_in_the_perfect_film_(and_how_many_O_each_has)": "Ga at 1.88 Å (4 O), Zn at 2.03 Å (4 O), Zn at 2.09 Å (4 O), Zn at 2.16 Å (5 O)", "film's_change": {"furthest_move": "O by 1.78 Å", "move_over_0.5_Å": "14 O, 10 Zn and 4 Ga", "bonds_broken": "1 In–O, 2 Ga–O and 14 Zn–O", "bonds_made": "1 In–O, 3 Ga–O and 11 Zn–O"}, "atoms_within_3.5_Å_xyz": "Zn 1.16 -1.76 -0.11; O 0.78 -1.07 1.69; O -0.63 -2.12 -0.88; O -0.30 1.75 1.61; Zn -2.20 -0.92 -0.29; Ga 0.95 0.66 2.32; O 2.45 -0.46 -0.91; O -2.51 1.03 -0.61; Ga -1.81 2.21 0.60; Zn 0.86 2.45 -1.78; O -2.30 -1.62 1.61; O 0.96 0.99 -2.96; Ga 3.13 0.99 0.13; O -0.48 3.26 -0.70; Zn -0.45 -2.29 2.44; O 2.76 0.77 1.94", "formation_energy_eV": {"r²SCAN": 2.16, "HSE06": 2.4, "DD-PBE0": 3.33, "HISS": 3.24, "HSE06, relaxed": 2.43}, "notes": ["Here or in a minimum beside it the film itself has relaxed for good, for which 0.37 eV, from the search, was added to every method's energy."]}, {"site": "O 141 (GaZn3)", "its_metals_in_the_perfect_film_(and_how_many_O_each_has)": "Ga at 1.88 Å (4 O), Zn at 2.03 Å (4 O), Zn at 2.09 Å (4 O), Zn at 2.16 Å (5 O)", "film's_change": {"furthest_move": "O by 1.80 Å", "move_over_0.5_Å": "14 O, 9 Zn and 4 Ga", "bonds_broken": "1 In–O, 2 Ga–O and 13 Zn–O", "bonds_made": "1 In–O, 3 Ga–O and 10 Zn–O"}, "atoms_within_3.5_Å_xyz": "Zn 1.13 -1.73 -0.17; O 0.72 -1.07 1.64; O -0.67 -2.10 -0.90; O -0.34 1.76 1.64; Zn -2.23 -0.92 -0.31; Ga 0.91 0.64 2.31; O 2.42 -0.41 -0.94; O -2.53 1.03 -0.60; Ga -1.85 2.21 0.61; Zn 0.81 2.45 -1.79; Ga 3.09 1.02 0.14; O -2.35 -1.61 1.59; O 0.95 1.02 -3.00; Zn -0.49 -2.29 2.41; O -0.52 3.26 -0.69; O 2.72 0.76 1.95", "formation_energy_eV": {"r²SCAN": 2.21, "HSE06": 2.43, "DD-PBE0": 3.35, "HISS": 3.23, "HSE06, relaxed": 2.46}, "notes": ["Here or in a minimum beside it the film itself has relaxed for good, for which 0.37 eV, from the search, was added to every method's energy."]}], "lowest_at_charge_0,_from_204_starts": [{"site": "O 144 (GaZn2)", "trapped_electrons": {"of_the_highest_filled_level": "Zn with 3 O has 22% (and gains 0.52 e), Ga with 3 O has 19% (and gains 0.64 e)", "closest_of_those_metals": "Zn–Ga at 2.38 Å, against 3.20 in the perfect film"}, "film's_change": {"furthest_move": "Zn by 0.85 Å", "move_over_0.5_Å": "1 Zn and 2 O", "bonds_broken": "3 Zn–O", "bonds_made": "2 Zn–O"}, "atoms_within_3.5_Å_xyz": "Zn 0.06 1.05 -0.37; Ga 0.90 -0.52 1.22; O -1.76 1.82 -0.12; Zn -2.52 0.10 -0.45; O -0.31 -1.72 2.06; O -1.02 0.55 -2.46; O 1.35 1.76 -1.61; O -1.06 -2.20 -1.36; O 2.14 -1.81 0.70; Zn -1.40 -2.50 0.57; Ga -0.42 -1.19 -2.68; O -2.72 -1.15 0.94; O 1.64 0.59 2.64; O 1.43 -1.25 -2.66; Zn -1.73 2.34 1.78; Zn 1.98 2.27 1.66", "formation_energy_eV": {"r²SCAN": 2.8, "HSE06": 2.63, "DD-PBE0": 2.72, "HISS": 3.02, "HSE06, relaxed": 2.63}}, {"site": "O 119 (Ga2Zn)", "trapped_electrons": {"in_a_bond_whose_level_is_mixed_with_r²SCAN's_highest_valence_state,_or_lies_under_it": "Ga with 3 O (and gains 0.67 e), Ga with 3 O (and gains 0.57 e)", "closest_of_those_metals": "Ga–Ga at 2.54 Å, against 3.40 in the perfect film"}, "film's_change": {"furthest_move": "Ga by 0.48 Å"}, "atoms_within_3.5_Å_xyz": "Ga -1.23 0.58 -0.18; Ga 1.29 0.65 0.10; Zn -0.53 -2.28 -0.60; O -1.81 -0.91 -1.39; O 2.32 -0.87 0.72; O -2.25 -0.03 1.31; O 2.03 0.88 -1.65; O -0.16 -2.46 1.35; O 1.00 -2.18 -1.74; Zn 1.13 -0.56 -2.80; O 2.07 2.08 0.91; O 0.56 -0.52 3.06; O -2.30 2.05 -0.72; O -0.38 0.77 -3.23; In -1.41 -1.27 2.75; Ga 1.56 -1.88 2.28", "formation_energy_eV": {"r²SCAN": 3.11, "HSE06": 2.94, "DD-PBE0": 3.02, "HISS": 3.35, "HSE06, relaxed": 2.94}}], "level_(+2/0)_from_the_conduction_edge_eV": {"r²SCAN": 0.33, "HSE06": 0.18, "DD-PBE0": -0.22, "HISS": 0.04, "HSE06, relaxed": 0.16}, "methods_agree_on_its_sign": false, "notes": ["The defect was undone at 94 minima of charge +2, and gains of up to 0.37 eV were added back at 16 of all 523."], "run_times": ["rough r²SCAN relaxations of a search, in our DFT code, 111 runs (153 atoms): 83 to 2,687 s each on 4 vCPUs (AMD EPYC, Intel Xeon).", "relaxations with a learned potential, and not DFT, 2 runs (153 atoms): 65 to 71 s each on one shared H100.", "anneals by molecular dynamics, and relaxations with a learned potential, and not DFT, 2 runs (153 atoms): 295 to 337 s each on one shared H100.", "r²SCAN single points at the search's sites, with the search for lower states, in our DFT code, 6 runs (153 atoms): 29 to 128 s each on one H100.", "r²SCAN relaxation and single point, in our DFT code, 8 runs (153 atoms): 167 to 1,008 s each on 8 vCPUs (AMD EPYC, Intel Xeon).", "single points in HSE06, DD-PBE0, HISS, with the search for lower states, in our DFT code, 19 runs (153 atoms): 38 to 73 s each on one H100.", "HSE06 relaxation and single point, in our DFT code, 8 runs (153 atoms): 20 to 35 s each on one H100.", "r²SCAN relaxation and single point, in our DFT code (154 atoms): 11 s on one H200.", "single points in HSE06, DD-PBE0, HISS, with the search for lower states, in our DFT code (154 atoms): 33 s on one H200.", "HSE06 relaxation and single point, in our DFT code (154 atoms): 37 s on one H200.", "rough r²SCAN relaxations of a search, in our DFT code (154 atoms): 44 s on 8 vCPUs (AMD EPYC).", "single points in r²SCAN, HSE06, DD-PBE0, HISS, with the search for lower states, in our DFT code (154 atoms): 103 s on one H200.", "single points in HSE06, with the search for lower states, in our DFT code (154 atoms): 30 s on one H200.", "the whole cell's rough r²SCAN force constants, by finite differences, in our DFT code, 17 runs (153 atoms): 103 to 154 s each on one H100.", "r²SCAN saddle search and single point, in our DFT code, 11 runs (153 atoms): 208 to 1,120 s each on 8 vCPUs (AMD EPYC, Intel Xeon).", "HSE06 saddle search and single point, in our DFT code, 10 runs (153 atoms): 25 to 41 s each on one H100.", "the molecule O₂ in each method, in our DFT code (2 atoms): 270 s on 8 vCPUs (AMD EPYC)."]}